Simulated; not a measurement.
{"material": "amorphous SiO₂/largely crystalline HfO₂ with an oxide layer of 50% Ac and 50% Zr", "family": "dipole layers between amorphous silica and largely crystalline hafnia", "design": {"dopant": "Zr", "codopant": "Ac", "share": 50}, "added_cations_1e14_per_cm2": {"Ac": 3.63, "Zr": 3.63}, "method": "Learned potentials made this structure. NEP89 quenched the two films, and PET-MAD relaxed them, and then, with every mass set to 25 u, melted the middle of the stack at 5000 K, held it at 3200 K for 4.5 ps, cooled it to 1400 K in 9 ps and then to 100 K, and relaxed it. r²SCAN at 500 eV (PAW, Γ point, dipole correction) then relaxed it for up to 12 steps, towards 0.12 eV/Å. Atoms tagged 0 stayed where the potentials put them, and those tagged 2 moved as one body. The undoped stacks' and crystalline oxides' values were calculated beforehand in the DFT code, with the same PAW files. A threshold shift is the vacuum step of a blank, which is the same stack with a layer of HfO₂, less this stack's.", "check_against_measurements": "This method missed its check: for six elements, differences between mean shifts were 0.32 V off, where 0.25 was allowed and predicting no change gives 0.44. That supports a large change's direction, and not its size. The other quantities are unchecked. No measured shift was compared for Ac. No measured shift was compared for Zr.", "limits": "There is no silicon channel, gate metal or fixed charge, and the layer was put at the interface by hand. The potentials have no explicit long-range electrostatics. PET-MAD's energies favour large dipoles more than r²SCAN's do, so it probably exaggerates differences between layers. The slab's free faces can set its gap. The melt's height is fixed by an assumed volume for each oxide, which the added thickness mostly repeats.", "note": "This is one small glass. Its step scatters from glass to glass by 0.6 to 1.2 V, depending on the layer, so only the mean of many is a prediction. A state's shares are as the DFT code divides it among the atoms, and another division would give other shares.", "zero_of_the_shifts": "The blank only adds HfO₂ to HfO₂, which should shift nothing, yet its vacuum step lies 0.26 ± 0.05 V from that of the stack with no layer, for an unknown cause. So the zero of these shifts is unsure by about that much, and those from the blank were mostly more negative than the measured ones.", "threshold_shift_of_all_cells_V": {"mean": -0.488, "standard_error": 0.071, "cells": 126, "mean_from_the_stack_with_no_layer": -0.225}, "r2SCAN": {"vacuum_step_hafnia_less_silica_eV": -1.441, "slab_gap_eV": 4.228, "highest_filled_state_shares": {"Si": 0.04, "O": 0.94, "Hf": 0.0, "Zr": 0.0, "Ac": 0.02}, "lowest_empty_state_shares": {"Si": 0.0, "O": 0.4, "Hf": 0.6, "Zr": 0.0, "Ac": 0.0}, "threshold_shift_V": 0.036, "largest_force_left_eV_per_angstrom": 0.233, "dopants": {"Ac": {"effective_coordination_number": 6.45, "oxygen_bond_angstrom": 2.586, "share_of_its_oxygens_on_Si": 0.27, "share_of_its_oxygens_on_Hf": 0.5}, "Zr": {"effective_coordination_number": 4.65, "oxygen_bond_angstrom": 2.033, "share_of_its_oxygens_on_Si": 0.28, "share_of_its_oxygens_on_Hf": 0.44}}, "Si_O_Si_bridges": 45, "oxygens_on_one_Si": 6, "O_O_bonds": 0}, "structure_from_the_learned_potentials": {"cell_angstrom": [10.5, 10.5, 29.0], "elements": "Si O Si O O Si Si O Si O O O O Si O Si O O O O Si O Si O O Si Si Si O O O O Si O O Si O O O Si O O O Si O Si O O O O O O O Si Si O O O O O O O Si Si Si O Si O O Si O O O Hf O O O Hf Hf O Hf O O O O O O O O O O Hf O O O Hf O O O Hf O O O O O Hf O O O Hf O Hf O Hf Hf O Hf O O O O O Hf Hf O Hf Hf O O O Hf O Hf Hf O O Hf O O O Hf O Hf Hf O O O O Zr O O Zr O Ac Ac O O O Zr Ac Ac O Zr O O O", "tags": "0000110001101111111110100001111010101101010011010100110011100000000011001221112122121221222111111121221122212212212212111222111122122112212221111111111111111111111111", "positions_angstrom": [[4.75, 7.036, 8.395], [2.42, 5.132, 5.649], [0.911, 1.338, 5.914], [9.968, 1.146, 5.145], [8.17, 0.948, 11.961], [7.352, 5.65, 9.066], [4.015, 5.354, 6.027], [6.361, 6.863, 8.605], [9.177, 10.267, 5.578], [10.406, 8.207, 9.824], [3.264, 9.96, 11.021], [8.077, 5.046, 7.748], [0.205, 4.227, 9.704], [4.286, 0.739, 10.913], [6.485, 4.61, 10.0], [0.289, 8.3, 11.424], [2.773, 4.388, 10.248], [9.603, 7.363, 12.186], [4.603, 0.875, 9.314], [2.185, 8.804, 8.975], [1.63, 4.689, 9.143], [4.184, 5.686, 7.636], [2.966, 8.52, 10.353], [8.884, 2.545, 7.86], [4.571, 6.675, 5.238], [6.017, 2.934, 6.002], [1.333, 4.062, 6.242], [7.649, 2.054, 13.088], [1.894, 7.792, 11.422], [7.587, 8.77, 13.962], [9.804, 0.07, 14.953], [9.097, 10.41, 7.218], [10.128, 3.583, 11.057], [2.568, 8.235, 5.258], [3.682, 2.174, 11.444], [8.727, 3.839, 6.886], [0.541, 2.467, 11.679], [7.07, 1.201, 9.481], [7.56, 3.459, 5.797], [8.768, 6.048, 11.646], [10.188, 4.301, 6.249], [6.631, 3.099, 12.347], [1.618, 2.688, 5.408], [0.97, 7.788, 8.61], [1.456, 6.267, 8.792], [8.336, 1.456, 10.426], [4.386, 8.223, 7.334], [8.662, 3.034, 10.598], [6.209, 0.022, 7.254], [9.604, 0.767, 9.664], [0.701, 8.116, 7.076], [10.209, 9.089, 5.057], [9.789, 4.856, 12.049], [3.366, 3.778, 11.647], [6.171, 10.5, 5.624], [0.667, 1.459, 7.514], [8.51, 6.223, 10.059], [4.732, 4.737, 11.936], [4.162, 7.487, 9.888], [5.818, 1.536, 5.162], [7.659, 10.104, 5.048], [1.819, 3.884, 7.764], [4.148, 8.184, 5.712], [5.887, 1.155, 8.363], [1.2, 8.951, 5.772], [4.926, 4.071, 5.609], [9.696, 1.158, 8.104], [5.078, 9.391, 5.122], [7.29, 5.686, 12.285], [6.318, 4.512, 11.625], [1.77, 10.483, 5.784], [5.759, 2.565, 7.572], [2.886, 0.101, 17.4], [4.317, 2.432, 23.528], [0.317, 9.436, 21.94], [4.029, 5.705, 18.648], [9.397, 4.21, 19.747], [5.746, 9.516, 19.721], [6.983, 7.682, 22.425], [2.77, 4.869, 16.069], [4.32, 5.931, 23.527], [3.174, 0.683, 23.95], [9.529, 0.202, 19.26], [5.616, 7.681, 23.897], [9.616, 7.404, 19.2], [0.319, 5.934, 21.939], [5.568, 9.435, 21.941], [8.022, 3.298, 16.431], [0.364, 4.182, 23.894], [8.093, 2.432, 22.136], [8.095, 5.933, 22.134], [1.292, 4.07, 17.175], [6.685, 5.855, 18.076], [8.834, 8.588, 16.482], [4.339, 8.032, 19.547], [4.524, 4.512, 17.129], [9.696, 5.124, 17.253], [1.415, 0.698, 20.229], [8.424, 4.183, 23.947], [0.264, 5.692, 19.92], [5.565, 2.434, 21.941], [3.175, 7.684, 23.949], [1.529, 4.247, 20.331], [1.332, 5.976, 18.102], [0.314, 2.432, 21.937], [9.569, 2.432, 23.524], [3.173, 4.183, 23.952], [4.507, 0.986, 19.524], [5.615, 4.182, 23.897], [9.572, 9.432, 23.528], [6.9, 0.586, 20.389], [9.568, 5.932, 23.525], [0.367, 0.684, 23.896], [5.652, 6.21, 19.818], [1.732, 4.183, 22.424], [2.845, 9.434, 22.137], [2.666, 1.396, 18.766], [5.568, 5.932, 21.94], [8.566, 6.235, 15.139], [3.496, 7.793, 16.607], [6.592, 4.303, 20.241], [8.426, 0.685, 23.952], [4.319, 9.433, 23.526], [6.982, 0.683, 22.426], [1.032, 8.629, 17.962], [0.092, 9.094, 19.716], [10.189, 7.251, 17.0], [6.565, 9.504, 17.988], [2.842, 2.434, 22.139], [2.846, 5.932, 22.137], [6.071, 2.306, 19.796], [5.615, 0.684, 23.899], [1.732, 0.682, 22.422], [2.758, 7.466, 18.433], [2.744, 0.115, 14.358], [8.094, 9.433, 22.144], [1.734, 7.683, 22.423], [5.825, 3.192, 17.967], [8.425, 7.68, 23.951], [0.366, 7.684, 23.896], [6.981, 4.183, 22.423], [6.783, 7.77, 20.308], [7.952, 4.224, 18.24], [10.04, 2.083, 19.85], [0.174, 9.508, 12.5], [4.694, 8.333, 14.113], [0.644, 2.382, 18.249], [8.879, 2.871, 13.739], [9.627, 8.752, 14.277], [5.572, 10.175, 15.653], [5.252, 5.452, 15.521], [3.637, 9.689, 15.769], [2.553, 4.093, 12.988], [0.938, 1.488, 13.714], [3.326, 6.152, 14.145], [0.552, 7.55, 15.218], [8.041, 2.294, 18.956], [1.572, 7.598, 20.294], [9.123, 4.334, 15.172], [6.59, 7.469, 16.037], [7.944, 0.579, 16.7], [5.475, 0.262, 11.887], [5.98, 9.887, 13.62], [3.063, 3.122, 17.805], [0.472, 3.511, 15.454], [6.953, 1.177, 14.238]]}, "structure_after_r2SCAN": {"cell_angstrom": [10.5, 10.5, 29.0], "elements": "Si O Si O O Si Si O Si O O O O Si O Si O O O O Si O Si O O Si Si Si O O O O Si O O Si O O O Si O O O Si O Si O O O O O O O Si Si O O O O O O O Si Si Si O Si O O Si O O O Hf O O O Hf Hf O Hf O O O O O O O O O O Hf O O O Hf O O O Hf O O O O O Hf O O O Hf O Hf O Hf Hf O Hf O O O O O Hf Hf O Hf Hf O O O Hf O Hf Hf O O Hf O O O Hf O Hf Hf O O O O Zr O O Zr O Ac Ac O O O Zr Ac Ac O Zr O O O", "tags": "0000110001101111111110100001111010101101010011010100110011100000000011001221112122121221222111111121221122212212212212111222111122122112212221111111111111111111111111", "positions_angstrom": [[4.75, 7.036, 8.395], [2.42, 5.132, 5.649], [0.911, 1.338, 5.914], [9.968, 1.146, 5.145], [8.163, 0.883, 11.895], [7.34, 5.641, 9.058], [4.015, 5.354, 6.027], [6.361, 6.863, 8.605], [9.177, 10.267, 5.578], [10.374, 8.175, 9.78], [3.257, 9.922, 11.015], [8.077, 5.046, 7.748], [0.142, 4.33, 9.641], [4.274, 0.692, 10.835], [6.468, 4.592, 9.969], [0.267, 8.259, 11.372], [2.747, 4.366, 10.203], [9.604, 7.312, 12.143], [4.571, 0.824, 9.239], [2.17, 8.818, 8.975], [1.606, 4.708, 9.122], [4.184, 5.686, 7.636], [2.947, 8.494, 10.344], [8.884, 2.545, 7.86], [4.571, 6.675, 5.238], [6.017, 2.934, 6.002], [1.333, 4.062, 6.242], [7.625, 1.988, 12.999], [1.869, 7.736, 11.376], [7.597, 8.673, 13.767], [9.76, 0.075, 14.823], [9.097, 10.41, 7.218], [10.121, 3.577, 10.971], [2.568, 8.235, 5.258], [3.664, 2.115, 11.349], [8.727, 3.839, 6.886], [0.58, 2.441, 11.456], [7.056, 1.2, 9.467], [7.56, 3.459, 5.797], [8.756, 6.0, 11.63], [10.188, 4.301, 6.249], [6.603, 3.034, 12.273], [1.618, 2.688, 5.408], [0.97, 7.788, 8.61], [1.511, 6.285, 8.757], [8.337, 1.435, 10.39], [4.386, 8.223, 7.334], [8.651, 3.015, 10.547], [6.209, 0.022, 7.254], [9.597, 0.732, 9.643], [0.701, 8.116, 7.076], [10.209, 9.089, 5.057], [9.792, 4.816, 12.015], [3.33, 3.7, 11.573], [6.171, 10.5, 5.624], [0.667, 1.459, 7.514], [8.484, 6.215, 10.056], [4.692, 4.655, 11.88], [4.15, 7.475, 9.875], [5.818, 1.536, 5.162], [7.659, 10.104, 5.048], [1.819, 3.884, 7.764], [4.148, 8.184, 5.712], [5.887, 1.155, 8.363], [1.2, 8.951, 5.772], [4.926, 4.071, 5.609], [9.696, 1.158, 8.104], [5.078, 9.391, 5.122], [7.277, 5.618, 12.264], [6.284, 4.46, 11.59], [1.77, 10.483, 5.784], [5.759, 2.565, 7.572], [3.051, -0.735, 17.451], [4.192, 2.066, 23.138], [0.192, 9.07, 21.549], [3.873, 5.366, 18.262], [9.233, 3.87, 19.635], [5.558, 9.152, 19.35], [6.858, 7.316, 22.035], [2.784, 4.507, 15.85], [4.195, 5.565, 23.136], [3.049, 0.317, 23.559], [9.407, -0.083, 18.986], [5.491, 7.315, 23.507], [9.456, 7.106, 18.84], [0.194, 5.568, 21.549], [5.443, 9.069, 21.551], [8.005, 3.04, 16.241], [0.239, 3.816, 23.504], [7.968, 2.066, 21.746], [7.971, 5.567, 21.744], [1.412, 3.772, 17.104], [6.488, 5.462, 17.739], [8.818, 8.444, 16.212], [4.177, 7.64, 19.292], [4.564, 4.201, 16.778], [9.682, 4.78, 17.319], [1.354, 0.31, 19.886], [8.299, 3.817, 23.557], [0.103, 5.398, 19.473], [5.44, 2.068, 21.55], [3.051, 7.317, 23.558], [1.399, 3.922, 19.785], [1.267, 5.826, 17.678], [0.189, 2.065, 21.546], [9.444, 2.065, 23.134], [3.048, 3.817, 23.562], [4.364, 0.653, 19.266], [5.49, 3.816, 23.507], [9.447, 9.066, 23.137], [6.765, 0.197, 19.989], [9.443, 5.565, 23.134], [0.242, 0.318, 23.506], [5.439, 5.876, 19.457], [1.607, 3.817, 22.033], [2.721, 9.068, 21.747], [2.581, 0.901, 18.397], [5.443, 5.566, 21.55], [8.684, 6.001, 15.26], [3.434, 7.431, 16.195], [6.444, 3.941, 19.892], [8.301, 0.318, 23.562], [4.194, 9.067, 23.136], [6.857, 0.317, 22.036], [0.866, 8.437, 17.649], [-0.069, 8.782, 19.383], [10.062, 6.956, 16.67], [6.378, 9.02, 17.638], [2.718, 2.068, 21.748], [2.721, 5.566, 21.747], [5.946, 1.942, 19.431], [5.491, 0.318, 23.508], [1.607, 0.316, 22.032], [2.637, 7.35, 18.018], [2.677, 0.091, 14.421], [7.969, 9.067, 21.753], [1.609, 7.317, 22.033], [5.786, 2.774, 17.612], [8.3, 7.314, 23.561], [0.241, 7.318, 23.505], [6.856, 3.817, 22.033], [6.628, 7.407, 19.94], [7.849, 3.922, 18.068], [9.966, 1.8, 19.504], [0.169, 9.5, 12.383], [4.653, 8.295, 13.873], [0.623, 1.969, 17.92], [8.902, 2.79, 13.565], [9.632, 8.767, 14.164], [5.546, 10.08, 15.453], [5.215, 5.234, 15.21], [3.674, 9.414, 15.511], [2.469, 3.929, 12.891], [0.95, 1.488, 13.558], [3.165, 6.025, 14.029], [0.528, 7.444, 14.962], [7.979, 1.972, 18.678], [1.406, 7.26, 19.932], [9.171, 4.073, 15.1], [6.547, 7.25, 15.769], [7.872, 0.356, 16.549], [5.502, 0.24, 11.751], [6.013, 9.816, 13.456], [3.097, 2.624, 17.466], [0.487, 3.319, 15.384], [6.918, 1.115, 14.134]]}, "run_times": ["melt and quench of 2 cells with the learned potential PET-MAD, 64 runs (166 atoms): 3,029 to 5,940 s each on 4 vCPUs (AMD EPYC, Intel Xeon).", "r²SCAN relaxation, 128 runs (166 atoms): 300 to 3,095 s each on 16 vCPUs (AMD EPYC, Intel Xeon).", "HSE06 single point, 4 runs (166 atoms): 790 to 1,558 s each on 16 vCPUs (AMD EPYC, Intel Xeon)."]}